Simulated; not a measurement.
{"title": "A matched pair for the selective deposition of HfO₂: HfCp(NMe₂)₃, with SiMe₂(nOct)(NMe₂) as the inhibitor, on Cu(111) and on HfO₂", "precursor": "HfCp(NMe₂)₃ [(cyclopentadienyl)tris(dimethylamido)hafnium]", "inhibitor": "SiMe₂(nOct)(NMe₂) [(dimethylamino)dimethyl(octyl)silane]", "co-reactant": "H₂O [water]", "series": ["Selective deposition: HfCp(NMe₂)₃ [(cyclopentadienyl)tris(dimethylamido)hafnium], after each inhibitor, on two surfaces. The first is bare Cu(111), and the second is amorphous HfO₂ with 6.7 OH per nm²"], "method": "Plane-wave PAW DFT, on periodic slabs. Learned potentials quenched any glass and proposed the poses and paths, and r²SCAN+rVV10 refined the lowest, so it gives the structures, bond lengths and charges. The other functionals' energies are single points on those structures, with hybrids only where the slab has a gap. A lower pose or path may exist, and only a few sorts of first reaction were searched. On a layer those were up to three sorts at what is left of the surface, and one attack on the inhibitor.", "known_errors": "Such calculations failed our test of whether they predict a measured selectivity. A kinetic rule, which we fixed beforehand, turned their energies into a call of growth on one surface, on the other, or with no selectivity. It was right for 22 of 50 published cases (44%), where always saying “no selectivity” is right for 25. Of the 25 selective cases it got 6 and had 3 backwards, and it called 9 of the other 25 selective. Where all the functionals agreed it was right for 19 of 38. On 24 further cases it got 11, as does that same guess. This tests the slabs, the energies and that rule together, and says nothing of any one energy's accuracy. The simpler comparisons of rates that are given here weren't tested themselves, and neither they nor the methods' agreement should be read as a forecast of whether or where a film grows. Each surface is one small, ideal patch, which is taken to stay as it is. A rate is that of the most reactive site that was found, however scarce, so a face with few such sites can seem as reactive as one with many. Steps, grain boundaries, dirt, later reactions, the precursor's decomposition in the gas and the growth of nuclei are left out, so a ratio of first steps' rates isn't a film's selectivity. This method's transition states missed our check against measurements: r²SCAN+rVV10 put 18 of 19, mostly of small molecules on silicon and metals, lower against the gas than experiments do, and was off by 0.38 eV on average (76% of their mean size, or 3.7 decades in a rate at 250 °C), and rev-vdW-DF2 by 0.30 eV (59%). A second check judged r²SCAN+rVV10's mean errors by pass marks that we fixed beforehand. Its measurements are mostly of small molecules, and its desorptions mostly of weakly bound ones, near 200 K. The 55 free-energy barriers to desorption from metals were 22% off, mostly too high, which passes, but is no better than guessing one value for all (rev-vdW-DF2 was 30% off, mostly too low, and misses). Without Au and Ag r²SCAN+rVV10's error is 32%, which would miss. The 31 on bare oxides and graphite were 18% off, which passes (rev-vdW-DF2 was 29% off, and misses). The 20 prefactors of desorption were 1.5 decades off, mostly too high, which only just passes, but is no better than guessing one value for all. The 16 free-energy barriers to a first reaction on metals were 26% off, mostly too low, which misses (rev-vdW-DF2 was 26% off, mostly too low, and misses). The 14 free-energy barriers to a layer's decomposition on metals were 51% off, mostly too high, which misses, and is no better than guessing one value for all (rev-vdW-DF2 was 50% off, and misses). The worst was four times too high, in a perfect layer that left its fragments no free site, and 3 more layers gave no value. The 10 chances that a precursor reacts at a collision were 4.2 decades off, too high in 8, which misses, and is no better than guessing one value for all (rev-vdW-DF2 was 4.0 decades off, too high in 8, and misses). About half of those references are our estimates from the dose that saturates a face, whereas the calculation is for its best site. The 12 chances that H₂ or CH₄ reacts at a collision with a metal were 1.6 decades off, too high in 12, which passes (rev-vdW-DF2 was 1.0 decades off, too high in 10, and passes). The 43 full layers' densities were 27% off, which misses. On metals the outcome was right for 42 of 43 molecules that react on heating, and 18 of 27 that leave whole, which misses. Another 5 of its slowest cases hadn't ended. No rate was checked for a precursor of Mo, Ru or Hf, on a native oxide, or for any precursor on a layer.", "definitions": "Energies are electronic ones, in eV, with no zero-point term. A binding energy, a top and a reaction energy count from the surface and the molecule apart, and are negative where they lie lower. A reaction's top is its highest saddle, or what stands in for one, and its products may lie higher still. Its barrier is that top above the whole molecule's bound state, as it's given. No barrier was searched between that state and the gas or a path's start, so the desorption barrier is taken as the binding's size. A reaction's values are those of the site where its path was followed, and its product may lie lower at another. A table of the fastest reaction's rates takes each method's own fastest at each temperature. But on a layer each reaction's way in from the gas was followed too, and gives the top where it's the harder step. A layer's loss counts from the intact layer, with any co-reactant apart. It's that of one of the better-held molecules, so a weaker one may go sooner, and the last ones later. A method that has no value for it is given r²SCAN+rVV10's in the fates. Those and the uptakes are a freshly dosed layer's, before any co-reactant. A star marks what is bound to the surface, and ·H a molecule or ligand that has taken up a hydrogen.", "rates": {"about": "Rates are by transition-state theory, from each named method's energies on r²SCAN+rVV10's structures, with a value for each temperature. The spread is the range of the methods' logarithms. rev-vdW-DF2 and optB88-vdW are close kin, so their agreement shows little. Gases are ideal, with their translation, rigid rotation, symmetry number and spin. Calculated vibrations are r²SCAN+rVV10's harmonic ones, of the whole molecule and of the surface's light atoms that it engages. A small imaginary one counts as real, and any under 50 cm⁻¹ is raised to that. Estimated vibrations come from a rule of ours, which turns a gas's rigid motions into soft vibrations and is fitted to calculated ones, so their prefactors are only typical ones. On 919 calculated states, most of them outside that fit, it misses the free energy's thermal part by 12% on average (about 13-fold in a rate at 280 °C), and by far more with bulky ligands, so it's shifted to match a like calculated state where there is one. For a bulky precursor that is bonded or reacting on an insulator's layer, that shift instead comes from fits of ours to how tightly its structure is held, made on about 4,000 calculated states. With each face left out in turn, they miss those states' thermal part by 5% on average (about threefold in a rate at 250 °C). They're less sure in the most crowded states, and at a top that is no saddle. On a conductor's layer the same fits are used, and are less sure, since they were made on insulators. They're corrected there by half of their mean miss on the clean face, for that precursor or else for others. Every site is taken to cover 0.2 nm², to match the calculated one, to ignore its neighbours and to trap each molecule that strikes it while it's empty. Desorption follows from that by detailed balance. “At once” marks a constant over kT/h, about 10¹³ s⁻¹, where this theory fails and no spread is given. A reaction's rate is how fast an unreacted site is converted for good, if that were its only reaction. A product can fall back until its by-product leaves, or until a further step uses it up, which is assumed to take a second. Only the time that a site spends unreacted is counted, so a rate can exceed that step's. A layer's group that leaves as a molecule counts as lost only once it's in the gas. An H atom that splits off an arriving molecule on a metal is assumed not to return. The rate includes the wait for a molecule, so it can't exceed the collisions, and methods that all reach that limit may still differ on the barrier. Tunnelling, other conformers and a weakly bound molecule's free gliding are left out, so the spread isn't the whole error. These are single steps on an ideal face, and not rates of growth.", "celsius": [150, 250, 350], "pressures_Pa": {"precursor": 10, "inhibitor": 100, "co-reactant": 100}}, "surfaces": {"Cu(111)": {"is": "bare Cu(111)", "work_function_eV": {"r²SCAN+rVV10": 4.93}}, "HfO₂": {"is": "amorphous HfO₂ with 6.7 OH per nm²", "note": "This is one patch of 1.2 nm² of one glass, whose sites differ from each other and from other patches'.", "slab's_band_edges_from_the_vacuum_eV": {"r²SCAN+rVV10": {"highest_filled": -5.69, "lowest_empty": -1.4}, "HSE06-D3(BJ)": {"highest_filled": -6.39, "lowest_empty": -1.07}}}}, "precursor_on_the_clean_surfaces": {"Cu(111)": {"cell": "0.88 nm², 64 atoms before the gas, 4×4 k-points and 510 eV", "doubts": ["Some of these results are doubtful; see the notes after them."], "whole_molecule": {"held_by": "3 bonds between its N and the face's Cu and 3 bonds between its Hf and the face's Cu", "shortest_distances_Å": {"its N to the face's Cu": 2.24, "its Hf to the face's Cu": 3.09}, "its_most_stretched_bond": "Hf–N, by 4%", "bader_charge_of_the_bound_molecule_e": 0.0, "binding_energy_eV": {"r²SCAN+rVV10": -1.37, "rev-vdW-DF2": -0.8, "optB88-vdW": -1.01, "spread": "0.57 eV (42%)"}, "vibrations": "calculated", "desorption": {"log10_prefactor_per_second_at_250_C": 21.4, "log10_rate_constant_per_second": {"r²SCAN+rVV10": [5.9, 8.9, 10.8], "rev-vdW-DF2": [12.6, "at once", "at once"], "optB88-vdW": [10.1, 12.3, "at once"], "spread": [6.7, null, null]}}}, "fastest_reaction_by_r²SCAN+rVV10_at_250_C": {"equation": "HfCp(NMe₂)₃ → C₁₁H₂₂HfN₃* + H*, by C–H scission", "doubts": ["Some of these results are doubtful; see the notes after them."], "sort": "scission of one of its C–H bonds", "lengths_at_its_top_Å": {"C–H, parting": 1.83}, "bader_charge_of_the_gas's_atoms_at_its_end_e": 0.03, "reaction_energy_eV": {"r²SCAN+rVV10": -0.87, "rev-vdW-DF2": -0.5, "optB88-vdW": -0.7, "spread": "0.37 eV (43%)"}, "vibrations": "calculated", "log10_prefactor_per_second_at_250_C": 15.0, "notes_on_the_results": {"doubts": ["By r²SCAN+rVV10 at 250 °C its H could return within a second, so its rate holds only if that H is carried off."]}}, "other_reactions": [{"equation": "HfCp(NMe₂)₃ → Hf(C₅H₅)(NMe₂)₂* + NMe₂*", "doubts": ["Some of these results are doubtful; see the notes after them."], "r²SCAN+rVV10": {"reaction_energy_eV": -1.3}, "notes_on_the_results": {"doubts": ["At 250 °C its product mostly falls back.", "On its path the molecule comes near its periodic image, so the values include that contact."]}}, {"equation": "HfCp(NMe₂)₃ → Hf(NMe₂)₃* + C₅H₅*", "doubts": ["Some of these results are doubtful; see the notes after them."], "r²SCAN+rVV10": {"reaction_energy_eV": -1.75}, "notes_on_the_results": {"doubts": ["Another proposed path, which might be lower, came to nothing in DFT.", "On its path the molecule comes near its periodic image, so the values include that contact.", "Its reaction energy is that of a lower form of the product, to which no way was calculated."]}}], "notes_on_the_results": {"doubts": ["The bound molecule comes within 2.3 Å of its periodic image, so its energy includes that contact."]}}, "HfO₂": {"cell": "1.19 nm², 105 atoms before the gas, 1×1 k-points and 540 eV", "doubts": ["Some of these results are doubtful; see the notes after them."], "whole_molecule": {"held_by": "1 bond between its Hf and the face's O, 1 bond between its N and the face's Hf and 1 hydrogen bond between its N and the face's H", "shortest_distances_Å": {"its Hf to the face's O": 2.12, "its N to the face's Hf": 2.43, "its N to the face's H": 1.7}, "its_most_stretched_bond": "Hf–N, by 14%", "bader_charge_of_the_bound_molecule_e": 0.07, "binding_energy_eV": {"r²SCAN+rVV10": -1.75, "rev-vdW-DF2": -1.42, "optB88-vdW": -1.76, "HSE06-D3(BJ)": -1.78, "ωB97M-V": -1.88, "spread": "0.46 eV (26%)"}, "vibrations": "calculated"}, "fastest_reaction_by_r²SCAN+rVV10_at_250_C": {"equation": "O–H* + HfCp(NMe₂)₃ → O–Hf(C₅H₅)(NMe₂)₂* + HNMe₂", "doubts": ["Some of these results are doubtful; see the notes after them."], "sort": "exchange of its NMe₂ with the face's O–H", "lengths_at_its_top_Å": {"O–H, parting": 1.12, "H–N, forming": 1.45, "Hf–O, forming": 2.11}, "reaction_energy_with_the_by_product_in_the_gas_eV": {"r²SCAN+rVV10": -1.68, "rev-vdW-DF2": -1.4, "optB88-vdW": -1.63, "HSE06-D3(BJ)": -1.87, "ωB97M-V": -1.83, "spread": "0.47 eV (28%)"}, "the_same_with_the_product_settled_to_a_lower_form_which_the_rates_do_not_use_eV": {"r²SCAN+rVV10": -1.89, "rev-vdW-DF2": -1.62, "optB88-vdW": -1.85, "HSE06-D3(BJ)": -2.09, "ωB97M-V": -2.02, "spread": "0.47 eV (25%)"}, "desorption_barrier_of_the_by_product_eV": {"r²SCAN+rVV10": 0.79, "rev-vdW-DF2": 0.63, "optB88-vdW": 0.79, "HSE06-D3(BJ)": 0.6, "ωB97M-V": 0.87, "spread": "0.27 eV (34%)"}, "vibrations": "calculated", "log10_prefactor_per_second_at_250_C": 12.5, "notes_on_the_results": {"doubts": ["Another proposed path, which might be lower, came to nothing in DFT."]}}, "other_reactions": [{"equation": "HfCp(NMe₂)₃ → Hf(C₅H₅)(NMe₂)₂* + NMe₂*", "doubts": ["Some of these results are doubtful; see the notes after them."], "r²SCAN+rVV10": {"reaction_energy_eV": -1.46}, "notes_on_the_results": {"doubts": ["No barrier was found.", "At 250 °C its product mostly falls back.", "On its path the molecule comes near its periodic image, so the values include that contact.", "Its reaction energy is that of a lower form of the product, to which no way was calculated."]}}, {"equation": "O–H* + HfCp(NMe₂)₃ → O–Hf(NMe₂)₃* + CpH", "doubts": ["Some of these results are doubtful; see the notes after them."], "r²SCAN+rVV10": {"reaction_energy_with_the_by_product_in_the_gas_eV": -0.36, "the_same_with_the_product_settled_to_a_lower_form_which_the_rates_do_not_use_eV": -1.19}, "notes_on_the_results": {"doubts": ["On its path the molecule comes near its periodic image, so the values include that contact."]}}], "notes_on_the_results": {"doubts": ["The face has rearranged under the bound molecule, in that 1 of its Hf–O bonds parted. The binding includes that, and no barrier to it was searched for."]}}}, "inhibitor_on_the_clean_surfaces": {"Cu(111)": {"cell": "1.48 nm², 108 atoms before the gas, 3×3 k-points and 510 eV", "doubts": ["Some of these results are doubtful; see the notes after them."], "whole_molecule": {"held_by": "1 bond between its N and the face's Cu", "shortest_distances_Å": {"its N to the face's Cu": 2.31}, "its_most_stretched_bond": "Si–N, by 4%", "bader_charge_of_the_bound_molecule_e": -0.07, "binding_energy_eV": {"r²SCAN+rVV10": -1.82, "rev-vdW-DF2": -1.36, "optB88-vdW": -1.68, "spread": "0.46 eV (25%)"}, "vibrations": "calculated", "desorption": {"log10_prefactor_per_second_at_250_C": 20.7, "log10_rate_constant_per_second": {"r²SCAN+rVV10": [-1.0, 3.2, 6.0], "rev-vdW-DF2": [4.5, 7.6, 9.7], "optB88-vdW": [0.8, 4.6, 7.2], "spread": [5.5, 4.4, 3.7]}}}, "fastest_reaction_by_r²SCAN+rVV10_at_250_C": {"equation": "SiMe₂(nOct)(NMe₂) → C₁₂H₂₈NSi* + H*, by C–H scission", "doubts": ["Some of these results are doubtful; see the notes after them."], "sort": "scission of one of its C–H bonds", "lengths_at_its_top_Å": {"C–H, parting": 1.68}, "bader_charge_of_the_gas's_atoms_at_its_end_e": -0.69, "reaction_energy_eV": {"r²SCAN+rVV10": -1.59, "rev-vdW-DF2": -0.88, "optB88-vdW": -1.06, "spread": "0.71 eV (45%)"}, "vibrations": "calculated", "log10_prefactor_per_second_at_250_C": 12.1, "notes_on_the_results": {"doubts": ["By r²SCAN+rVV10 at 250 °C its H could return within a second, so its rate holds only if that H is carried off.", "On its path the molecule comes near its periodic image, so the values include that contact.", "Its reaction energy is that of a lower form of the product, to which no way was calculated."]}}, "other_reactions": [{"equation": "SiMe₂(nOct)(NMe₂) → SiMe₂(nOct)* + NMe₂*", "doubts": ["Some of these results are doubtful; see the notes after them."], "r²SCAN+rVV10": {"reaction_energy_eV": -1.25}, "notes_on_the_results": {"doubts": ["At 250 °C its product mostly falls back.", "On its path the molecule comes near its periodic image, so the values include that contact."]}}], "notes_on_the_results": {"doubts": ["The bound molecule comes within 2.6 Å of its periodic image, so its energy includes that contact."]}}, "HfO₂": {"cell": "2.39 nm², 210 atoms before the gas, 1×1 k-points and 540 eV", "doubts": ["Some of these results are doubtful; see the notes after them."], "whole_molecule": {"held_by": "1 hydrogen bond between its N and the face's H", "shortest_distances_Å": {"its N to the face's H": 1.68}, "bader_charge_of_the_bound_molecule_e": 0.05, "binding_energy_eV": {"r²SCAN+rVV10": -1.77, "rev-vdW-DF2": -1.54, "optB88-vdW": -2.05, "HSE06-D3(BJ)": -2.14, "ωB97M-V": -1.87, "spread": "0.60 eV (34%)"}, "vibrations": "calculated", "desorption": {"log10_prefactor_per_second_at_250_C": 20.3, "log10_rate_constant_per_second": {"r²SCAN+rVV10": [0.0, 3.9, 6.5], "rev-vdW-DF2": [2.6, 6.0, 8.3], "optB88-vdW": [-3.4, 1.1, 4.2], "HSE06-D3(BJ)": [-4.4, 0.3, 3.5], "ωB97M-V": [-1.3, 2.9, 5.7], "spread": [7.0, 5.7, 4.8]}}}, "fastest_reaction_by_r²SCAN+rVV10_at_250_C": {"equation": "O–H* + SiMe₂(nOct)(NMe₂) → O–SiMe₂(nOct)* + HNMe₂", "doubts": ["Its top is the highest structure on the lowest way through all that DFT's search calculated, and may be no true saddle.", "Some of these results are doubtful; see the notes after them."], "sort": "exchange of its NMe₂ with the face's O–H", "lengths_at_its_top_Å": {"O–H, parting": 2.19, "H–N, forming": 1.02, "Si–O, forming": 1.87}, "desorption_barrier_of_the_by_product_eV": {"r²SCAN+rVV10": 0.28, "rev-vdW-DF2": 0.24, "optB88-vdW": 0.32, "HSE06-D3(BJ)": 0.29, "ωB97M-V": 0.27, "spread": "0.08 eV (29%)"}, "vibrations": "calculated", "log10_prefactor_per_second_at_250_C": 10.9, "notes_on_the_results": {"doubts": ["An approximate top stands in for its transition state, so its rate is rough."]}}, "other_reactions": [{"equation": "SiMe₂(nOct)(NMe₂) → SiMe₂(nOct)* + NMe₂*", "r²SCAN+rVV10": {"reaction_energy_eV": -1.06}, "notes_on_the_results": {"doubts": ["At 250 °C its product mostly falls back."]}}], "notes_on_the_results": {"doubts": ["The face has rearranged under the bound molecule, in that 1 of its Hf–O bonds parted. The binding includes that, and no barrier to it was searched for."]}}}, "inhibitor_layers": {"Cu(111)": {"form": "a layer of SiC₁₂H₂₈N from SiMe₂(nOct)(NMe₂), held by C–Cu and N–Cu bonds (SiMe₂(nOct)(NMe₂) → SiC₁₂H₂₈N* + ½ H₂)", "molecules_in_the_cell": 2, "molecules_per_nm2": 1.3, "height_Å": 7.3, "bonds_to_the_face": {"C–Cu": {"for_each_molecule": 2.5, "mean_Å": 2.23}, "N–Cu": {"for_each_molecule": 1.0, "mean_Å": 2.25}}, "share_of_the_face_hidden_from_above": 0.96, "widest_opening_from_above_Å": 1.1, "widest_opening_with_one_missing_Å": 6.5, "energy_of_adding_the_first_eV": {"r²SCAN+rVV10": -1.18, "rev-vdW-DF2": -0.66, "optB88-vdW": -0.91, "spread": "0.52 eV (44%)"}, "loss_by_heat": {"equation": "C₁₂H₂₈NSi* → CH₂* + C₁₁H₂₆NSi*", "doubts": ["Only the scission of one of each molecule's Si–C bonds was searched. Its other bonds may part far sooner.", "Some of these results are doubtful; see the notes after them."], "reaction_energy_eV": {"rev-vdW-DF2": 1.42, "optB88-vdW": 1.6}, "vibrations": "estimated", "log10_rate_of_crossing_its_top_per_molecule_per_second": {"rev-vdW-DF2": [-4.0, -0.7, 1.6], "optB88-vdW": [-6.1, -2.3, 0.2]}, "notes_on_the_results": {"doubts": ["Its energy rises all the way to its products, with no transition state. By r²SCAN+rVV10 at 250 °C its product mostly falls back, so its rate of crossing is an upper limit on its decomposing by this path.", "In C₁₂H₂₈NSi* → CH₂* + C₁₁H₂₆NSi* nothing was followed to the gas. Its products lie where the path ended, which may be far above their lowest places. So the molecule may decompose nearly as fast as it crosses that top."]}}, "loss_by_H₂O": {"equation": "C₁₂H₂₈NSi* + H₂O → SiMe₂(nOct)(NMe₂) + OH*", "doubts": ["Some of these results are doubtful; see the notes after them."], "reaction_energy_with_the_by_product_in_the_gas_eV": {"r²SCAN+rVV10": 1.01, "rev-vdW-DF2": 0.84, "optB88-vdW": 1.15, "spread": "0.31 eV (31%)"}, "the_same_with_the_product_settled_to_a_lower_form_which_the_rates_do_not_use_eV": {"r²SCAN+rVV10": 0.88, "rev-vdW-DF2": 0.71, "optB88-vdW": 1.01, "spread": "0.30 eV (34%)"}, "vibrations": "calculated", "log10_rate_per_molecule_per_second": {"r²SCAN+rVV10": [-4.6, -3.3, -2.4], "rev-vdW-DF2": [-5.4, -4.0, -2.9], "optB88-vdW": [-4.5, -3.2, -2.3], "spread": [0.9, 0.8, 0.6]}, "notes_on_the_results": {"doubts": ["On its path the molecule comes near its periodic image, so the values include that contact."]}}}, "HfO₂": {"height_Å": 8.9, "bonds_to_the_face": {"Si–O": {"for_each_molecule": 1.0, "mean_Å": 1.66}}, "share_of_the_face_hidden_from_above": 0.96, "widest_opening_from_above_Å": 1.6, "widest_opening_with_one_missing_Å": 1.9, "face's_protons_left_in_the_cell": {"O–H": 5}, "energy_of_adding_the_first_eV": {"r²SCAN+rVV10": -1.78, "rev-vdW-DF2": -1.55, "optB88-vdW": -1.95, "HSE06-D3(BJ)": -2.04, "ωB97M-V": -1.89, "spread": "0.49 eV (28%)"}, "loss_by_heat": {"equation": "C₁₀H₂₃OSi* + H* → C₁₀H₂₄OSi", "doubts": ["Some of these results are doubtful; see the notes after them."], "reaction_energy_with_the_by_product_in_the_gas_eV": {"r²SCAN+rVV10": 1.83, "rev-vdW-DF2": 1.63, "optB88-vdW": 1.97, "HSE06-D3(BJ)": 1.77, "ωB97M-V": 1.92, "spread": "0.34 eV (19%)"}, "vibrations": "calculated", "log10_rate_per_molecule_per_second": {"r²SCAN+rVV10": [0.0], "rev-vdW-DF2": [1.1, 3.4, 5.0], "optB88-vdW": [-1.3, 2.8, 4.7], "HSE06-D3(BJ)": [0.0, 4.2], "ωB97M-V": [-1.1, 1.8, 3.6]}, "notes_on_the_results": {"doubts": ["The layer is crowded, in that its weakest molecule gains 0.8 eV less than a lone one in r²SCAN+rVV10. Any one molecule's loss can relieve that, so a fast loss may only thin the layer."]}}, "loss_by_H₂O": {"equation": "C₁₀H₂₃OSi* + H₂O → C₁₀H₂₄OSi + OH*", "doubts": ["Some of these results are doubtful; see the notes after them."], "reaction_energy_with_the_by_product_in_the_gas_eV": {"rev-vdW-DF2": 0.91, "optB88-vdW": 1.35, "HSE06-D3(BJ)": 1.11, "ωB97M-V": 1.17}, "vibrations": "calculated", "log10_rate_per_molecule_per_second": {"rev-vdW-DF2": [-4.1, -3.1, -2.4], "optB88-vdW": [-5.7], "HSE06-D3(BJ)": [-4.8, -3.6, -2.8], "ωB97M-V": [-4.7, -3.5, -2.7]}, "notes_on_the_results": {"doubts": ["A stretch of its way has no located saddle, and a higher one may lie there.", "The layer is crowded, in that its weakest molecule gains 0.8 eV less than a lone one in r²SCAN+rVV10. Any one molecule's loss can relieve that, so a fast loss may only thin the layer."]}}}}, "precursor_on_a_full_layer": {"Cu(111)": {"note": "These take the layer as given, though r²SCAN+rVV10 doesn't show it to stay at 350 °C.", "cell": "1.48 nm², with 192 atoms in the slab and its layer, 2×2 k-points and a cutoff of 510 eV", "not_searched": ["The clean face's reaction HfCp(NMe₂)₃ → Hf(NMe₂)₃* + C₅H₅* wasn't searched here."], "whole_molecule": {"held_by": "no bond or hydrogen bond, going by distances", "shortest_distances_Å": {"its Hf to an inhibitor's H": 3.36}, "height_of_its_Hf_above_the_undisturbed_layer's_highest_heavy_atom_Å": 1.8, "bader_charge_of_the_bound_molecule_e": 0.01, "binding_energy_eV": {"r²SCAN+rVV10": -0.77, "rev-vdW-DF2": -0.68, "optB88-vdW": -1.0, "spread": "0.32 eV (42%)"}, "vibrations": "estimated", "desorption": {"log10_prefactor_per_second_at_250_C": 19.1, "log10_rate_constant_per_second": {"r²SCAN+rVV10": [11.3, 12.8, "at once"], "rev-vdW-DF2": [12.3, "at once", "at once"], "optB88-vdW": [8.5, 10.6, 11.9], "spread": [3.8, null, null]}}}, "fastest_reaction_by_r²SCAN+rVV10_at_250_C": {"equation": "HfCp(NMe₂)₃ → C₁₁H₂₂HfN₃* + H*, by C–H scission", "doubts": ["Some of these results are doubtful; see the notes after them."], "sort": "scission of one of its C–H bonds", "lengths_at_its_top_Å": {"C–H, parting": 1.99}, "reaction_energy_eV": {"r²SCAN+rVV10": 0.43, "rev-vdW-DF2": 0.56, "optB88-vdW": 0.18, "spread": "0.38 eV (88%)"}, "vibrations": "estimated", "log10_prefactor_per_second_at_250_C": 11.9, "notes_on_the_results": {"doubts": ["By r²SCAN+rVV10 at 250 °C its H could return within a second, so its rate holds only if that H is carried off.", "Its product has a HfC₁₁H₂₂N₃ with no bond to the face or the layer. Whether that would stay wasn't calculated.", "The search moved inhibitors by up to 2.5 Å across the face, and the energies include that. No barrier to those moves was calculated, so the layer may block more than this shows."]}}, "other_reactions": [{"equation": "HfCp(NMe₂)₃ → Hf(C₅H₅)(NMe₂)₂* + NMe₂*", "doubts": ["Some of these results are doubtful; see the notes after them."], "r²SCAN+rVV10": {"reaction_energy_eV": 1.6}, "notes_on_the_results": {"doubts": ["At 250 °C its product mostly falls back.", "Its saddle wasn't followed down to the reactants and the products."]}}, {"equation": "[C₁₂H₂₈NSi]* + HfCp(NMe₂)₃ → NMe₂* + [C₁₂H₂₈NSi]Hf(C₅H₅)(NMe₂)₂*, where the inhibitor's group is in square brackets", "r²SCAN+rVV10": {"reaction_energy_eV": 0.65}}]}, "HfO₂": {"note": "These take the layer as given, though r²SCAN+rVV10 doesn't show it to stay at 150 or 250 or 350 °C.", "cell": "1.19 nm², with 204 atoms in the slab and its layer, 1×1 k-points and a cutoff of 540 eV", "not_searched": ["The clean face's reaction O–H* + HfCp(NMe₂)₃ → O–Hf(NMe₂)₃* + CpH wasn't searched here.", "The clean face's reaction HfCp(NMe₂)₃ → Hf(C₅H₅)(NMe₂)₂* + NMe₂* wasn't searched here."], "whole_molecule": {"held_by": "no bond or hydrogen bond, going by distances", "shortest_distances_Å": {"its H to an inhibitor's H": 2.12}, "height_of_its_Hf_above_the_undisturbed_layer's_highest_heavy_atom_Å": -2.6, "bader_charge_of_the_bound_molecule_e": 0.0, "binding_energy_eV": {"r²SCAN+rVV10": -0.97, "rev-vdW-DF2": -0.94, "optB88-vdW": -1.4, "HSE06-D3(BJ)": -1.04, "ωB97M-V": -1.13, "spread": "0.46 eV (47%)"}, "vibrations": "estimated", "desorption": {"log10_prefactor_per_second_at_250_C": 19.1, "log10_rate_constant_per_second": {"r²SCAN+rVV10": [8.9, 10.8, 12.1], "rev-vdW-DF2": [9.2, 11.1, 12.4], "optB88-vdW": [3.7, 6.7, 8.7], "HSE06-D3(BJ)": [8.0, 10.1, 11.6], "ωB97M-V": [6.9, 9.3, 10.8], "spread": [5.5, 4.4, 3.7]}}}}}, "precursor_on_a_layer_with_one_molecule_missing": {"Cu(111)": {"note": "These take the layer as given, though r²SCAN+rVV10 doesn't show it to stay at 350 °C.", "cell": "1.48 nm², with 150 atoms in the slab and its layer, 2×2 k-points and a cutoff of 510 eV", "not_searched": ["No further reaction was searched, since in the learned potential the precursor reacts freely with the face itself."], "whole_molecule": {"held_by": "no bond or hydrogen bond, going by distances", "shortest_distances_Å": {"its H to the face's Cu": 2.23}, "height_of_its_Hf_above_the_undisturbed_layer's_highest_heavy_atom_Å": -0.4, "bader_charge_of_the_bound_molecule_e": -0.03, "binding_energy_eV": {"r²SCAN+rVV10": -1.43, "rev-vdW-DF2": -1.18, "optB88-vdW": -1.6, "spread": "0.42 eV (29%)"}, "vibrations": "estimated", "desorption": {"log10_prefactor_per_second_at_250_C": 19.1, "log10_rate_constant_per_second": {"r²SCAN+rVV10": [3.4, 6.5, 8.5], "rev-vdW-DF2": [6.4, 8.9, 10.5], "optB88-vdW": [1.3, 4.8, 7.1], "spread": [5.1, 4.1, 3.4]}}}, "fastest_reaction_by_r²SCAN+rVV10_at_250_C": {"equation": "HfCp(NMe₂)₃ → C₁₁H₂₂HfN₃* + H*, by C–H scission", "doubts": ["Some of these results are doubtful; see the notes after them."], "sort": "scission of one of its C–H bonds", "lengths_at_its_top_Å": {"C–H, parting": 1.84}, "reaction_energy_eV": {"r²SCAN+rVV10": -1.02, "rev-vdW-DF2": -0.76, "optB88-vdW": -1.12, "spread": "0.36 eV (35%)"}, "vibrations": "estimated", "log10_prefactor_per_second_at_250_C": 12.7, "notes_on_the_results": {"doubts": ["By r²SCAN+rVV10 at 250 °C its H could return within a second, so its rate holds only if that H is carried off."]}}}, "HfO₂": {"note": "These take the layer as given, though r²SCAN+rVV10 doesn't show it to stay at 150 or 250 or 350 °C.", "cell": "1.19 nm², with 171 atoms in the slab and its layer, 1×1 k-points and a cutoff of 540 eV", "not_searched": ["The clean face's reaction O–H* + HfCp(NMe₂)₃ → O–Hf(NMe₂)₃* + CpH wasn't searched here.", "The clean face's reaction HfCp(NMe₂)₃ → Hf(C₅H₅)(NMe₂)₂* + NMe₂* wasn't searched here."], "whole_molecule": {"held_by": "no bond or hydrogen bond, going by distances", "shortest_distances_Å": {"its H to an inhibitor's H": 2.11}, "height_of_its_Hf_above_the_undisturbed_layer's_highest_heavy_atom_Å": 0.7, "bader_charge_of_the_bound_molecule_e": 0.02, "binding_energy_eV": {"r²SCAN+rVV10": -0.84, "rev-vdW-DF2": -0.77, "optB88-vdW": -1.16, "HSE06-D3(BJ)": -0.87, "ωB97M-V": -0.99, "spread": "0.39 eV (46%)"}, "vibrations": "estimated", "desorption": {"log10_prefactor_per_second_at_250_C": 19.1, "log10_rate_constant_per_second": {"r²SCAN+rVV10": [10.4, 12.1, "at once"], "rev-vdW-DF2": [11.3, 12.8, "at once"], "optB88-vdW": [6.6, 9.0, 10.6], "HSE06-D3(BJ)": [10.1, 11.8, 13.0], "ωB97M-V": [8.7, 10.7, 12.0], "spread": [4.7, 3.8, null]}}}, "fastest_reaction_by_r²SCAN+rVV10_at_250_C": {"equation": "O–H* + HfCp(NMe₂)₃ → O–Hf(C₅H₅)(NMe₂)₂* + HNMe₂, where the product has changes beyond this equation (1 more N–H bond formed with the surface's H)", "doubts": ["Some of these results are doubtful; see the notes after them."], "sort": "exchange of its NMe₂ with the face's O–H", "lengths_at_its_top_Å": {"O–H, parting": 1.2, "H–N, forming": 1.31, "Hf–O, forming": 2.29}, "reaction_energy_with_the_by_product_in_the_gas_eV": {"r²SCAN+rVV10": -1.08, "rev-vdW-DF2": -1.03, "optB88-vdW": -1.39, "HSE06-D3(BJ)": -1.25, "ωB97M-V": -1.24, "spread": "0.36 eV (33%)"}, "desorption_barrier_of_the_by_product_eV": {"r²SCAN+rVV10": 0.64, "rev-vdW-DF2": 0.41, "optB88-vdW": 0.56, "HSE06-D3(BJ)": 0.48, "ωB97M-V": 0.76, "spread": "0.35 eV (55%)"}, "vibrations": "calculated and estimated", "log10_prefactor_per_second_at_250_C": 9.0, "notes_on_the_results": {"doubts": ["Its saddle wasn't followed down to the reactants and the products.", "The search met a form of the layer that lies 0.29 eV below the one that it was given, and its energies count from that.", "Other bonds changed too, or an inhibitor was pushed up, and the energies include that."]}}, "other_reactions": [{"doubts": ["Its top is a structure with a sum of its reacting bonds' lengths held where, in DFT's own scan along that, the force on its spring changed sign.", "Some of these results are doubtful; see the notes after them."], "r²SCAN+rVV10": {"reaction_energy_with_the_by_product_in_the_gas_eV": -0.09}, "notes_on_the_results": {"doubts": ["Its top is a constrained structure, and no saddle.", "The search met a form of the layer that lies 0.29 eV below the one that it was given, and its energies count from that.", "Other bonds changed too, or an inhibitor was pushed up, and the energies include that."]}}], "notes_on_the_results": {"doubts": ["The search met a form of the layer that lies 0.29 eV below the one that it was given, and its energies count from that."]}}}, "comparison": {"about": "These are calculated steps on ideal slabs, and no forecast of whether or where a film grows, even where the methods agree. A rule that we built on such steps called 22 of 50 published cases of selective deposition rightly (44%), where always saying “no selectivity” gets 25. What follows comes from the same states as the rates above. The precursor's uptake is how often an empty site gains it for at least a second. Where the bound molecule stays that long, every collision is assumed to count, less any that a calculated saddle before that state turns back. Otherwise it's the collisions times the chance of its likeliest reaction that leaves its central atom there. It has a range where a product can fall back or carry that atom off, or where the whole molecule, if it ignored its neighbours, would fill most sites but leaves within a second, as the further step that uses that state up takes a second or no time. Where r²SCAN+rVV10 has a by-product leave within that second, its calculated exit is the further step, and gives no range. By our own criterion the inhibitor stays where a lone molecule takes the layer's form within 100 s at 100 Pa, and then can't return to the gas within a second. A form that loses an H to a metal, or an acidic one to a bare metallic nitride's N or a metal's adsorbed O (whose hop to the metal is assumed), stays instead unless it's over 0.2 eV uphill in free energy, with that H adsorbed or gone as H₂ at 0.1 Pa, and always where we lack the H's energy. The layer is then taken to be complete, unless heat removes one of its molecules, or takes one over the top of a scission on a metal (other than a β hydrogen's), within a second, which may only thin it, and the precursor then has no rate. Nor has it where a form that wouldn't last crosses such a top, or loses one of two fragments other than H, sooner than it returns to the gas. Otherwise, where no form stays the surface is taken to be clean, though a few molecules may still break there, and where only another form does, whose layer wasn't calculated, the precursor has no rate. A layer is full by our own cut-off on what a further molecule gains, and a missing molecule's site is as it was before the inhibitor came. Further bonds, cross-links and reactions of a molecule's leftover ligands are left out, and only a few sorts of loss were searched. A form that has given off a by-product is assumed not to return, though on a hydroxylated oxide it might, by taking a neighbouring OH's proton.", "the_inhibitor's_fate": {"Cu(111)": {"note": "These leave out a possible way of decomposing, which wasn't searched.", "rev-vdW-DF2": ["stays only if its by-product can't return", "doesn't stay", "doesn't stay"], "optB88-vdW": ["reacts too slowly to stay", "stays only if its by-product can't return", "doesn't stay"]}, "HfO₂": {"r²SCAN+rVV10": ["stays in another form", "thins or decomposes", "thins or decomposes"], "rev-vdW-DF2": ["reacts too slowly to stay", "thins or decomposes", "thins or decomposes"], "optB88-vdW": ["stays in another form", "thins or decomposes", "thins or decomposes"], "HSE06-D3(BJ)": ["stays in another form", "thins or decomposes", "thins or decomposes"], "ωB97M-V": ["stays in another form", "thins or decomposes", "thins or decomposes"]}}, "log10_of_the_precursor's_uptake_on_Cu(111)_over_that_on_HfO₂": {"without the inhibitor": {"r²SCAN+rVV10": [0.0, -0.1, -0.8], "rev-vdW-DF2": [-1.6, -2.5, -2.8], "optB88-vdW": [-0.1, -0.8, -1.6], "spread": [1.6, 2.4, 2.0]}}, "at_250_C": {"without the inhibitor": "By r²SCAN+rVV10, on Cu(111) the precursor is taken up by reacting (HfCp(NMe₂)₃ → C₁₁H₂₂HfN₃* + H*, by C–H scission), at about 10^4 s⁻¹. On Cu(111) that holds only if the H that it loses doesn't return, which is unlikely unless it reacts further, as the step is uphill in free energy even with that H gone as H₂. On HfO₂ the precursor is taken up by reacting (O–H* + HfCp(NMe₂)₃ → O–Hf(C₅H₅)(NMe₂)₂* + HNMe₂), at about 10^4 s⁻¹. Its calculated uptake is within tenfold on the two by r²SCAN+rVV10 and optB88-vdW, but at least tenfold faster on HfO₂ by rev-vdW-DF2. It's over 1 s⁻¹ on both by all 3 methods."}}, "run_times": {"about": "Measured hours of all the calculations that this pair draws on, most of which other records share. A card is a GPU.", "programs": ["dft", "dft", "PET-MAD-S 1.6.0", "dft-python", "simple-dftd3 1.7"], "r²SCAN+rVV10": {"core_hours": 4918.84, "card_hours": 0.13}, "rev-vdW-DF2": {"core_hours": 355.51}, "optB88-vdW": {"core_hours": 317.1}, "HSE06-D3(BJ)": {"core_hours": 383.34, "card_hours": 0.1}, "ωB97M-V": {"core_hours": 1195.85, "card_hours": 0.25}, "searches, and other runs": {"core_hours": 1558.48, "card_hours": 0.43}}}